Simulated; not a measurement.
{"formula": "SrGa2O4", "space_group": "P2_1", "property": "large polarons", "method": {"name": "r²SCAN, by Fröhlich's model and Feynman's solution of it, from the band masses, the Born charges and the vibrations at Γ", "program": "dft", "known_error": "In our tests on six simple semiconductors and halides, the electrons' coupling lay within 20% of the value that follows from measurements in five (listed by Devreese, arXiv:cond-mat/0004497) and was half of it in CuCl (whose measured phonon we took from memory), and holes, edges of d or f bands and compounds of Pb, Bi or Po weren't tested."}, "notes": ["Masses are in electron masses, at the polar phonons' energy from each band edge, and α is the Fröhlich coupling. The model leaves out short-range forces, which can trap a carrier whatever its α.", "The remaining notes are on the crystal's structure and ground state.", "The gap in r²SCAN is typically 20 to 30% too narrow, by our tests."], "caution": "Some of these results are doubtful; see the notes after them.", "structure": {"cell": {"a": 5.316, "b": 8.984, "c": 8.496, "beta": 93.77}, "sites": [["Sr", "2a", 0.1964, 0, 0.0361], ["Sr", "2a", 0.2459, 0.008, 0.49], ["Ga", "2a", 0.1927, 0.6756, 0.3242], ["Ga", "2a", 0.2239, 0.6726, 0.7159], ["Ga", "2a", 0.2694, 0.3449, 0.2024], ["Ga", "2a", 0.2942, 0.333, 0.8094], ["O", "2a", 0.0627, 0.7931, 0.852], ["O", "2a", 0.0894, 0.4841, 0.7298], ["O", "2a", 0.0961, 0.7361, 0.5201], ["O", "2a", 0.1165, 0.1568, 0.7898], ["O", "2a", 0.3419, 0.4925, 0.3469], ["O", "2a", 0.3694, 0.4075, 0.0103], ["O", "2a", 0.3944, 0.8293, 0.2699], ["O", "2a", 0.4293, 0.1685, 0.2643]], "relaxed_in": "r²SCAN", "starting_structure": "a guess, made by putting other elements into another crystal's structure, and relaxing or resizing it with learned potentials"}, "values": {"electron_frohlich_coupling": 2.24, "electron_polaron_binding_meV": 116, "electron_polaron_mass_m_e": 0.59, "hole_frohlich_coupling": 6.63, "hole_polaron_binding_meV": null, "hole_polaron_mass_m_e": null, "mean_longitudinal_polar_phonon_meV": 50}, "ground_state": {"method": "r²SCAN", "program": "dft", "energy_above_hull_meV_per_atom": 7, "magnetic_order": "none"}, "notes_on_the_results": {"notes": ["ε∞ is 3.17 and ε₀ is 9.48, and 1/ε∞ − 1/ε₀, as a mean over directions, is 0.209. The longitudinal polar modes that screen most lie between 18 and 95 meV. One mean stands for them only roughly.", "Electrons, at Γ: the conductivity mass is 0.38, and α uses ⟨√m⟩² = 0.38. Summed over the polar modes, α is 2.24, and with a mean phonon of 50 meV the length √(ħ/2mω) is 14.2 Å. The polaron is bound by 116 meV, and its mass is 0.59.", "Holes, at Γ: the conductivity mass is 4.2, and α uses ⟨√m⟩² = 3.3. Summed over the polar modes, α is 6.63, and with a mean phonon of 50 meV the length √(ħ/2mω) is 4.8 Å. The polaron is bound by 381 meV, and its mass is 49. By direction and band, the masses run from about 0.81 to 7.4 or more, so one mass stands for them only roughly. The polaron's binding and mass count as no value, since so strongly coupled a carrier may well trap itself and hop, which a large polaron's model doesn't describe.", "Each band within 0.12 eV of an edge is calculated out to 0.4 Å⁻¹ from it, and interpolated smoothly between the calculated directions. The conductivity mass is from the carriers' mean squared speed in those bands, by Boltzmann's weights. Their kT is set to two fifths of the phonons' energy, so that a parabolic band's current would be carried at that energy.", "For the coupling and the range of masses, a band is taken as a parabola in each direction, which understates α and the polaron's mass where it flattens further out. Where it doesn't reach the phonons' energy, the parabola is fitted where it comes nearest to that, and is rough. In the coupling, a split-off band counts by its Boltzmann factor at 300 K, or is left out if it's over 0.04 eV away and flat in some direction. A polaron's mass is the conductivity mass times the factor that Feynman's whole solution gives for the ellipsoid that best fits its band.", "The remaining notes are on the crystal's structure and ground state.", "The crystal lies 7 meV per atom above another structure of this formula, one from the Materials Project in space group P2_1/c."]}, "run_times": {"this_property": ["r²SCAN DFPT Γ-point phonons, permittivity and Born charges with their ground state (28 atoms, 24 k-points, further k-points of its own for the field's response): 6.7 min on 16 vCPUs (Intel Xeon).", "r²SCAN single point with band energies (28 atoms, 24 k-points, bands at 105 k-points): 42 s on 16 vCPUs (AMD EPYC).", "Together these used 2.0 vCPU-hours."]}}